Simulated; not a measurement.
{"formula": "CsLi2Cl3", "space_group": "Pbcn", "property": "infrared spectrum", "method": {"name": "r²SCAN+rVV10, from the harmonic vibrations at Γ and the Born charges, with the response to a field in r²SCAN", "program": "dft", "known_error": "In our tests of r²SCAN on 200 measured infrared and Raman lines of 41 crystals, half of the frequencies were within 1.6% and nine in ten within 7%, soft ones worst, but no intensity was compared with a measurement."}, "notes": ["By symmetry, the optical modes are 8Ag + 10B1g + 8B2g + 10B3g, seen in Raman spectra alone; 9B1u + 7B2u + 9B3u, seen in infrared spectra alone; and 8Au, seen in neither.", "Only a few kinds of bond are examined in naming a mode's motion, so it may also stretch others.", "The lines are at their harmonic, transverse frequencies. Stability away from Γ wasn't calculated. Intensities are areas, averaged over directions and for a mole of the formula as it's written. A relative one has the largest as 100, and is null where symmetry forbids the line. Brackets give the direction of the field that is absorbed. Only the main shares of the kinetic energy are given.", "The remaining notes are on the crystal's structure and ground state.", "The gap of a halide in r²SCAN+rVV10 is typically 25 to 35% too narrow, by our tests."], "caution": "Some of these results are doubtful; see the notes after them.", "values": {"infrared_active_lines": 25, "strongest_line_cm-1": 335, "its_intensity_km_per_mol": 264, "total_intensity_km_per_mol": 1189, "highest_polar_longitudinal_frequency_cm-1": 454, "lines": [{"frequency_cm-1": 20, "symmetry": "B3g", "relative_intensity": null, "raman_active": true, "kinetic_energy": "Cl 62%, Cs 34%"}, {"frequency_cm-1": 31, "symmetry": "Au", "relative_intensity": null, "raman_active": false, "kinetic_energy": "Cs 85%"}, {"frequency_cm-1": 33, "symmetry": "B3u (∥ a)", "relative_intensity": 0, "raman_active": false, "kinetic_energy": "Cs 83%, Cl 16%"}, {"frequency_cm-1": 42, "symmetry": "B1g", "relative_intensity": null, "raman_active": true, "kinetic_energy": "Cs 85%"}, {"frequency_cm-1": 43, "symmetry": "Ag", "relative_intensity": null, "raman_active": true, "kinetic_energy": "Cs 73%, Cl 25%"}, {"frequency_cm-1": 44, "symmetry": "B1g", "relative_intensity": null, "raman_active": true, "kinetic_energy": "Cs 78%, Cl 21%"}, {"frequency_cm-1": 46, "symmetry": "B2u (∥ b)", "relative_intensity": 3, "raman_active": false, "kinetic_energy": "Cl 75%, Cs 21%"}, {"frequency_cm-1": 48, "symmetry": "B3g", "relative_intensity": null, "raman_active": true, "kinetic_energy": "Cs 83%, Cl 16%"}, {"frequency_cm-1": 50, "symmetry": "Ag", "relative_intensity": null, "raman_active": true, "kinetic_energy": "Cl 90%"}, {"frequency_cm-1": 50, "symmetry": "B2g", "relative_intensity": null, "raman_active": true, "kinetic_energy": "Cs 96%"}, {"frequency_cm-1": 51, "symmetry": "B1u (∥ c)", "relative_intensity": 1, "raman_active": false, "kinetic_energy": "Cl 60%, Cs 36%"}, {"frequency_cm-1": 54, "symmetry": "B3g", "relative_intensity": null, "raman_active": true, "kinetic_energy": "Cs 64%, Cl 32%"}, {"frequency_cm-1": 60, "symmetry": "B1u (∥ c)", "relative_intensity": 0, "raman_active": false, "kinetic_energy": "Cs 82%, Cl 17%"}, {"frequency_cm-1": 67, "symmetry": "B3u (∥ a)", "relative_intensity": 15, "raman_active": false, "kinetic_energy": "Cl 50%, Cs 47%"}, {"frequency_cm-1": 67, "symmetry": "Ag", "relative_intensity": null, "raman_active": true, "kinetic_energy": "Cl 78%, Cs 18%"}, {"frequency_cm-1": 71, "symmetry": "B1u (∥ c)", "relative_intensity": 1, "raman_active": false, "kinetic_energy": "Cl 74%, Cs 18%"}, {"frequency_cm-1": 74, "symmetry": "B2u (∥ b)", "relative_intensity": 7, "raman_active": false, "kinetic_energy": "Cl 72%, Cs 25%"}, {"frequency_cm-1": 76, "symmetry": "B1g", "relative_intensity": null, "raman_active": true, "kinetic_energy": "Cl 70%, Cs 28%"}, {"frequency_cm-1": 79, "symmetry": "Ag", "relative_intensity": null, "raman_active": true, "kinetic_energy": "Cl 80%"}, {"frequency_cm-1": 86, "symmetry": "Au", "relative_intensity": null, "raman_active": false, "kinetic_energy": "Cl 85%"}, {"frequency_cm-1": 87, "symmetry": "B3g", "relative_intensity": null, "raman_active": true, "kinetic_energy": "Cl 78%"}, {"frequency_cm-1": 91, "symmetry": "B2g", "relative_intensity": null, "raman_active": true, "kinetic_energy": "Cl 94%"}, {"frequency_cm-1": 96, "symmetry": "Au", "relative_intensity": null, "raman_active": false, "kinetic_energy": "Cl 99%"}, {"frequency_cm-1": 97, "symmetry": "B1u (∥ c)", "relative_intensity": 5, "raman_active": false, "kinetic_energy": "Cl 84%"}, {"frequency_cm-1": 101, "symmetry": "B3u (∥ a)", "relative_intensity": 0, "raman_active": false, "kinetic_energy": "Cl 83%"}, {"frequency_cm-1": 108, "symmetry": "B2g", "relative_intensity": null, "raman_active": true, "kinetic_energy": "Cl 97%"}, {"frequency_cm-1": 110, "symmetry": "B2u (∥ b)", "relative_intensity": 9, "raman_active": false, "kinetic_energy": "Cl 94%"}, {"frequency_cm-1": 112, "symmetry": "B3u (∥ a)", "relative_intensity": 0, "raman_active": false, "kinetic_energy": "Cl 88%"}, {"frequency_cm-1": 116, "symmetry": "B3g", "relative_intensity": null, "raman_active": true, "kinetic_energy": "Cl 92%"}, {"frequency_cm-1": 117, "symmetry": "B1g", "relative_intensity": null, "raman_active": true, "kinetic_energy": "Cl 88%"}, {"frequency_cm-1": 119, "symmetry": "B1u (∥ c)", "relative_intensity": 10, "raman_active": false, "kinetic_energy": "Cl 90%"}, {"frequency_cm-1": 124, "symmetry": "B2g", "relative_intensity": null, "raman_active": true, "kinetic_energy": "Cl 88%"}, {"frequency_cm-1": 125, "symmetry": "Ag", "relative_intensity": null, "raman_active": true, "kinetic_energy": "Cl 94%"}, {"frequency_cm-1": 129, "symmetry": "B1g", "relative_intensity": null, "raman_active": true, "kinetic_energy": "Cl 87%"}, {"frequency_cm-1": 130, "symmetry": "B3g", "relative_intensity": null, "raman_active": true, "kinetic_energy": "Cl 85%"}, {"frequency_cm-1": 142, "symmetry": "Au", "relative_intensity": null, "raman_active": false, "kinetic_energy": "Cl 86%"}, {"frequency_cm-1": 143, "symmetry": "B3u (∥ a)", "relative_intensity": 3, "raman_active": false, "kinetic_energy": "Cl 87%"}, {"frequency_cm-1": 143, "symmetry": "B1g", "relative_intensity": null, "raman_active": true, "kinetic_energy": "Cl 87%"}, {"frequency_cm-1": 157, "symmetry": "B1u (∥ c)", "relative_intensity": 0, "raman_active": false, "kinetic_energy": "Cl 84%, Li 16%"}, {"frequency_cm-1": 174, "symmetry": "B2g", "relative_intensity": null, "raman_active": true, "kinetic_energy": "Cl 91%"}, {"frequency_cm-1": 182, "symmetry": "Au", "relative_intensity": null, "raman_active": false, "kinetic_energy": "Cl 93%"}, {"frequency_cm-1": 194, "symmetry": "B2u (∥ b)", "relative_intensity": 0, "raman_active": false, "kinetic_energy": "Cl 96%"}, {"frequency_cm-1": 203, "symmetry": "B1g", "relative_intensity": null, "raman_active": true, "kinetic_energy": "Cl 95%"}, {"frequency_cm-1": 212, "symmetry": "B3u (∥ a)", "relative_intensity": 1, "raman_active": false, "kinetic_energy": "Cl 96%"}, {"frequency_cm-1": 215, "symmetry": "B3g", "relative_intensity": null, "raman_active": true, "kinetic_energy": "Cl 99%"}, {"frequency_cm-1": 327, "symmetry": "Ag", "relative_intensity": null, "raman_active": true, "kinetic_energy": "Li 83%, Cl 17%", "motion": "stretches Li–Cl"}, {"frequency_cm-1": 328, "symmetry": "B1u (∥ c)", "relative_intensity": 38, "raman_active": false, "kinetic_energy": "Li 83%, Cl 17%", "motion": "stretches Li–Cl"}, {"frequency_cm-1": 332, "symmetry": "B3u (∥ a)", "relative_intensity": 2, "raman_active": false, "kinetic_energy": "Li 86%", "motion": "stretches Li–Cl"}, {"frequency_cm-1": 333, "symmetry": "B2g", "relative_intensity": null, "raman_active": true, "kinetic_energy": "Li 86%", "motion": "stretches Li–Cl"}, {"frequency_cm-1": 335, "symmetry": "B2u (∥ b)", "relative_intensity": 100, "raman_active": false, "kinetic_energy": "Li 83%, Cl 17%", "motion": "stretches Li–Cl"}, {"frequency_cm-1": 336, "symmetry": "B3g", "relative_intensity": null, "raman_active": true, "kinetic_energy": "Li 84%, Cl 16%", "motion": "stretches Li–Cl"}, {"frequency_cm-1": 343, "symmetry": "Au", "relative_intensity": null, "raman_active": false, "kinetic_energy": "Li 98%", "motion": "stretches Li–Cl"}, {"frequency_cm-1": 345, "symmetry": "B1g", "relative_intensity": null, "raman_active": true, "kinetic_energy": "Li 94%", "motion": "stretches Li–Cl"}, {"frequency_cm-1": 368, "symmetry": "B1u (∥ c)", "relative_intensity": 97, "raman_active": false, "kinetic_energy": "Li 85%, Cl 15%", "motion": "stretches Li–Cl"}, {"frequency_cm-1": 369, "symmetry": "Ag", "relative_intensity": null, "raman_active": true, "kinetic_energy": "Li 85%", "motion": "stretches Li–Cl"}, {"frequency_cm-1": 369, "symmetry": "B1g", "relative_intensity": null, "raman_active": true, "kinetic_energy": "Li 85%", "motion": "stretches Li–Cl"}, {"frequency_cm-1": 370, "symmetry": "Au", "relative_intensity": null, "raman_active": false, "kinetic_energy": "Li 85%", "motion": "stretches Li–Cl"}, {"frequency_cm-1": 384, "symmetry": "B3u (∥ a)", "relative_intensity": 82, "raman_active": false, "kinetic_energy": "Li 84%, Cl 16%", "motion": "stretches Li–Cl"}, {"frequency_cm-1": 391, "symmetry": "B3g", "relative_intensity": null, "raman_active": true, "kinetic_energy": "Li 85%", "motion": "stretches Li–Cl"}, {"frequency_cm-1": 392, "symmetry": "B1g", "relative_intensity": null, "raman_active": true, "kinetic_energy": "Li 82%, Cl 18%", "motion": "stretches Li–Cl"}, {"frequency_cm-1": 396, "symmetry": "B2u (∥ b)", "relative_intensity": 19, "raman_active": false, "kinetic_energy": "Li 95%", "motion": "stretches Li–Cl"}, {"frequency_cm-1": 397, "symmetry": "B2g", "relative_intensity": null, "raman_active": true, "kinetic_energy": "Li 93%", "motion": "stretches Li–Cl"}, {"frequency_cm-1": 397, "symmetry": "Au", "relative_intensity": null, "raman_active": false, "kinetic_energy": "Li 95%", "motion": "stretches Li–Cl"}, {"frequency_cm-1": 406, "symmetry": "B3g", "relative_intensity": null, "raman_active": true, "kinetic_energy": "Li 95%", "motion": "stretches Li–Cl"}, {"frequency_cm-1": 407, "symmetry": "B2u (∥ b)", "relative_intensity": 7, "raman_active": false, "kinetic_energy": "Li 99%", "motion": "stretches Li–Cl"}, {"frequency_cm-1": 408, "symmetry": "Ag", "relative_intensity": null, "raman_active": true, "kinetic_energy": "Li 99%", "motion": "stretches Li–Cl"}, {"frequency_cm-1": 412, "symmetry": "B3u (∥ a)", "relative_intensity": 49, "raman_active": false, "kinetic_energy": "Li 93%", "motion": "stretches Li–Cl"}, {"frequency_cm-1": 430, "symmetry": "B1u (∥ c)", "relative_intensity": 0, "raman_active": false, "kinetic_energy": "Li 83%, Cl 17%", "motion": "stretches Li–Cl"}, {"frequency_cm-1": 431, "symmetry": "B2g", "relative_intensity": null, "raman_active": true, "kinetic_energy": "Li 96%", "motion": "stretches Li–Cl"}]}, "structure": {"cell": {"a": 12.282, "b": 7.302, "c": 6.75}, "sites": [["Cs", "4c", 0, 0.1893, 0.25], ["Li", "8d", 0.1864, 0.3526, 0.7378], ["Cl", "4c", 0, 0.6786, 0.25], ["Cl", "8d", 0.2436, 0.0992, 0.5557]], "relaxed_in": "r²SCAN+rVV10", "starting_structure": "a calculated one from the Materials Project"}, "ground_state": {"method": "r²SCAN+rVV10", "program": "dft", "energy_above_hull_meV_per_atom": 1, "magnetic_order": "none"}, "notes_on_the_results": {"notes": ["The second strongest line, at 368 cm⁻¹, is 97% as strong as the strongest, so a small error could make them change places.", "The Born charges, as means over directions and each element's atoms, are 1.30 for Cs, 1.00 for Li and −1.10 for Cl.", "The lowest vibration at Γ, at 20 cm⁻¹, is too near zero to tell whether the crystal would distort."]}, "run_times": {"this_property": ["r²SCAN+rVV10 finite-difference Γ-point phonons with their ground state (24 atoms, 18 k-points): 2.0 min on 16 vCPUs (Intel Xeon).", "r²SCAN DFPT permittivity and Born charges with their ground state (24 atoms, 18 k-points, further k-points of its own for the field's response): 12 s on 16 vCPUs (AMD EPYC).", "Together these used 35 vCPU-minutes."]}}